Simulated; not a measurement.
{"material": "amorphous Ga₂₉Se₇₁", "family": "infrared chalcogenide glasses", "design": {"base": "Se", "second": "Ga", "second_percent": 29, "third": null, "third_percent": 0, "fourth": null, "fourth_percent": 0}, "nominal_atomic_percent": {"Ga": 29.0, "Se": 71.0}, "method": "One cell of this glass, which learned potentials quenched from the melt and DFT then relaxed. One cell's values scatter about the glass's. The melts were cooled under a load, which was chosen to bring six trial glasses near their measured densities. So fast a quench leaves more disorder than a real glass has, and the composition may really crystallise or unmix. VASP then calculated the cells in r²SCAN+rVV10 at one k-point, without spin. A cell counts as relaxed if no force is over 0.15 eV/Å. A learned potential proposes how the ions follow a strain or a field, and directions in which it slides are pinned. That can leave one cell's modulus a fifth too high. The moduli are Voigt's averages, an upper bound. Neighbours are counted within 0.4 Å of the sum of their covalent radii but not across four-membered rings, and their means are over the atoms. The mean bond length averages each kind of bond's median. The formation energy is from the elements' crystals and molecules, whose runs had their own cutoff and k-meshes, with no correction. The electrons' responses are plain r²SCAN's. The spectrum is of independent electrons on a finer mesh, with the empty bands raised by HSE06's shift. Tauc's line is fitted where α is 100,000 to 400,000 per cm. The index is at 1550 nm, from that spectrum alone. The index leaves out the defects' absorption, below the Tauc gap or under 0.25 eV in r²SCAN. A nearly gapless cell's index can be a fifth from the others'.", "check_against_measurements": {"summary": "Against measurements on chalcogenide films and glasses, this method's mean error, and its root-mean-square error in a change, were: density 3% low and 4% (32 cases, and 1 with no value); Young's modulus 14% low and 20% (32 cases); index 7% high and 11% (18 cases); dielectric constant κ 4% high and 24% (8 cases, and 2 with no value); Tauc gap 22% low and 29% (27 cases). Over amorphous materials of all sorts, they were 1% high and 2% for 50 bond lengths, and 1% high and 13% for 53 coordination numbers. Between like materials the Tauc gap did no better than predicting no change. There were too few cases to judge dielectric constant κ. No formation energy or thermal conductivity was compared.", "properties": {"density": {"bar": "met", "least_change_taken_as_resolved": "10%"}, "Young's modulus": {"bar": "missed, with an error in a change of 20%, against a bar of 13% and 44% for predicting no change", "least_change_taken_as_resolved": "22%"}, "refractive index": {"bar": "missed, with an error in a change of 11%, against a bar of 3.5% and 22% for predicting no change", "least_change_taken_as_resolved": "13%"}, "mean bond length": {"bar": "missed, with an error in a change of 2.7% among films, against a bar of 2% and 22% for predicting no change", "least_change_taken_as_resolved": "4%"}, "mean coordination number": {"bar": "missed, with an error in a change of 13% (15% among films), against a bar of 10% and 69% for predicting no change", "least_change_taken_as_resolved": "17%"}}, "failed": {"Tauc gap, between like materials": "an error in a change of 29%, against a bar of 9% and 24% for predicting no change"}}, "atoms_in_the_cell": {"Ga": 30, "Se": 73}, "density_g_per_cm3": 4.566, "youngs_modulus_gpa": 25.69, "mean_coordination": 2.835, "mean_bond_length_angstrom": 2.421, "formation_energy_ev_per_atom": -0.387, "bulk_modulus_gpa": 19.338, "shear_modulus_gpa": 10.046, "failures": [], "structure_from_the_learned_potential": {"cubic_cell_side_angstrom": 14.136, "positions_angstrom": {"Ga": [[0.675, 4.207, 2.286], [2.166, 12.699, 0.709], [1.994, 7.317, 12.333], [3.396, 9.931, 13.19], [4.252, 0.694, 3.389], [11.597, 5.012, 4.27], [0.574, 3.553, 12.84], [3.134, 2.274, 6.758], [13.94, 9.89, 0.145], [5.954, 6.948, 4.272], [0.163, 4.001, 6.102], [8.165, 4.616, 2.492], [7.592, 0.243, 3.939], [2.769, 7.6, 2.025], [4.406, 13.142, 11.68], [3.051, 9.801, 5.433], [8.01, 10.518, 9.272], [1.501, 13.768, 9.065], [3.411, 1.904, 14.113], [12.457, 1.598, 3.572], [8.056, 13.178, 11.385], [13.443, 0.197, 6.692], [0.114, 9.937, 3.695], [3.261, 11.243, 9.105], [11.22, 3.472, 0.721], [5.81, 3.414, 5.546], [12.316, 13.882, 9.945], [12.484, 5.464, 11.774], [8.188, 11.872, 6.325], [8.427, 8.387, 7.113]], "Se": [[9.828, 0.396, 12.655], [13.982, 12.153, 0.866], [6.827, 10.77, 4.664], [11.933, 10.061, 3.256], [0.484, 2.566, 4.102], [9.754, 10.439, 7.496], [10.464, 1.255, 10.555], [13.03, 13.494, 4.345], [4.587, 10.731, 11.221], [5.224, 1.55, 1.409], [11.026, 2.701, 5.231], [9.035, 11.697, 1.511], [9.496, 5.994, 3.952], [11.379, 8.728, 11.919], [7.748, 13.617, 1.585], [6.411, 5.224, 9.988], [1.119, 9.62, 12.274], [1.714, 11.704, 4.331], [7.734, 3.306, 9.999], [4.419, 10.139, 7.316], [7.881, 8.578, 4.729], [13.152, 5.353, 9.487], [3.681, 2.801, 4.429], [1.059, 2.328, 0.712], [2.08, 13.753, 2.956], [3.865, 11.134, 0.991], [2.645, 5.369, 2.773], [0.262, 5.98, 13.286], [12.543, 2.483, 7.099], [14.123, 1.302, 9.822], [3.897, 13.712, 9.376], [7.716, 2.731, 4.147], [3.241, 6.874, 10.368], [1.817, 7.687, 8.659], [3.836, 7.613, 13.932], [12.342, 12.084, 11.515], [7.29, 10.011, 1.311], [10.377, 7.083, 7.429], [12.308, 3.186, 12.597], [11.9, 13.36, 13.401], [2.469, 14.079, 12.873], [11.06, 12.144, 4.144], [12.56, 5.097, 1.979], [6.299, 14.133, 12.612], [0.482, 8.351, 1.928], [8.428, 13.99, 9.153], [8.984, 4.106, 0.307], [11.224, 1.28, 1.649], [0.921, 11.465, 9.159], [7.367, 8.244, 12.078], [13.214, 6.024, 5.624], [6.763, 12.397, 8.27], [11.595, 9.422, 0.019], [0.793, 9.21, 5.851], [9.855, 4.13, 9.389], [6.23, 6.08, 12.143], [10.473, 6.602, 12.235], [9.429, 4.972, 7.238], [13.772, 7.635, 9.415], [1.76, 0.152, 6.654], [2.168, 3.189, 11.133], [1.933, 4.118, 7.607], [8.731, 10.919, 11.484], [8.216, 8.222, 0.176], [5.697, 5.7, 6.242], [3.917, 3.694, 12.635], [6.17, 5.875, 2.178], [12.07, 12.847, 7.84], [9.238, 13.887, 5.599], [6.858, 8.466, 8.893], [5.549, 13.525, 4.856], [5.39, 2.102, 7.524], [4.297, 8.734, 3.601]]}}, "structure_relaxed_by_dft": {"cubic_cell_side_angstrom": 14.19, "positions_angstrom": {"Ga": [[0.654, 4.244, 2.321], [2.086, 12.7, 0.754], [1.817, 7.404, 12.421], [3.319, 9.955, 13.215], [4.268, 0.674, 3.316], [11.646, 5.023, 4.318], [0.452, 3.685, 12.926], [3.197, 2.256, 6.735], [13.91, 9.931, 0.192], [5.978, 6.975, 4.259], [0.178, 3.972, 6.093], [8.295, 4.701, 2.504], [7.696, 0.322, 4.085], [2.75, 7.61, 1.998], [4.369, 13.16, 11.772], [3.153, 9.769, 5.402], [8.024, 10.603, 9.369], [1.55, 13.806, 9.085], [3.266, 1.815, 14.101], [12.452, 1.661, 3.604], [8.034, 13.265, 11.488], [13.545, 0.202, 6.632], [0.143, 9.924, 3.813], [3.359, 11.319, 9.082], [11.274, 3.505, 0.693], [5.856, 3.417, 5.525], [12.516, 13.871, 9.986], [12.435, 5.58, 11.83], [8.231, 11.939, 6.443], [8.519, 8.363, 7.267]], "Se": [[9.909, 0.44, 12.635], [13.956, 12.183, 0.924], [6.86, 10.784, 4.806], [12.013, 10.119, 3.402], [0.483, 2.553, 4.088], [9.773, 10.459, 7.612], [10.525, 1.157, 10.479], [13.093, 13.607, 4.312], [4.569, 10.755, 11.277], [5.138, 1.565, 1.287], [11.058, 2.715, 5.307], [8.873, 11.563, 2.059], [9.548, 6.032, 4.047], [11.428, 8.823, 11.871], [8.281, 13.748, 1.773], [6.403, 5.15, 9.987], [1.028, 9.705, 12.319], [1.778, 11.685, 4.405], [7.785, 3.248, 10.073], [4.537, 10.156, 7.297], [7.916, 8.608, 4.861], [13.358, 5.424, 9.597], [3.748, 2.775, 4.399], [0.992, 2.384, 0.654], [2.086, 13.759, 2.995], [3.802, 11.131, 0.98], [2.664, 5.371, 2.719], [0.092, 6.094, 13.419], [12.614, 2.468, 7.132], [0.091, 1.294, 9.976], [3.946, 13.775, 9.454], [7.778, 2.772, 4.121], [3.077, 6.68, 10.476], [1.967, 7.691, 8.706], [3.76, 7.615, 13.909], [12.385, 12.084, 11.542], [7.184, 10.604, 0.585], [10.462, 7.037, 7.507], [12.28, 3.245, 12.565], [11.946, 13.391, 13.421], [2.361, 14.01, 12.911], [11.207, 12.137, 4.46], [12.581, 5.124, 2.004], [6.257, 0.024, 12.695], [0.469, 8.396, 1.967], [8.432, 14.102, 9.255], [9.032, 4.129, 0.322], [11.377, 1.308, 1.585], [1.019, 11.477, 9.052], [7.269, 8.361, 11.955], [13.331, 6.018, 5.614], [6.766, 12.45, 8.366], [11.572, 9.433, 14.14], [0.941, 9.069, 5.891], [9.87, 4.166, 9.518], [6.462, 6.048, 12.116], [10.408, 6.722, 12.075], [9.49, 4.938, 7.316], [13.913, 7.695, 9.459], [1.819, 0.167, 6.681], [2.049, 3.624, 11.087], [2.003, 4.132, 7.55], [8.767, 11.001, 11.577], [7.693, 8.394, 0.251], [5.715, 5.712, 6.215], [3.993, 3.269, 12.312], [6.276, 5.931, 2.143], [12.265, 12.866, 7.859], [9.267, 13.97, 5.796], [6.92, 8.467, 9.109], [5.633, 13.52, 4.701], [5.458, 2.121, 7.525], [4.358, 8.744, 3.529]]}}, "run_times": ["melt and quench on a learned NEP in LAMMPS, and an anneal on PET-MAD-S 1.6, 6 runs (97 to 103 atoms): 1,382 to 1,826 s each on 4 vCPUs (AMD EPYC).", "r²SCAN+rVV10 relaxation in VASP, 6 runs (97 to 103 atoms): 860 to 2,379 s each on 16 vCPUs (AMD EPYC, Intel Xeon).", "a step, with no result, 4 runs: 106 to 139 s each on 16 vCPUs (AMD EPYC).", "r²SCAN+rVV10 elastic constants in VASP, 6 runs (97 to 103 atoms): 907 to 1,772 s each on 16 vCPUs (AMD EPYC).", "HSE06 levels in VASP, 4 runs (97 to 103 atoms): 226 to 1,268 s each on 16 vCPUs (AMD EPYC).", "r²SCAN optical spectrum in VASP, 4 runs (97 to 103 atoms): 511 to 1,297 s each on 16 vCPUs (AMD EPYC, Intel Xeon)."]}